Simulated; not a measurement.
{"formula": "K3B6O10Br", "space_group": "R3m", "property": "relaxed structure and ground state", "method": {"name": "optB88-vdW", "program": "VASP 6.6.1", "in_general": "The crystal is relaxed with density functional theory in VASP, a plane-wave PAW code, using optB88-vdW, a nonlocal van der Waals functional, with spin. DFT starts from a learned potential's guess (PET-MAD or PET-OMat) where that lies near the starting structure, and from the starting structure too where the guess goes far. A few collinear magnetic orders are tried wherever a moment survives, and the relaxation keeps the starting symmetry unless such an order lowers it. All this is at 0 K, for perfectly ordered crystals, without zero-point energy, spin–orbit coupling or a Hubbard U. VASP gives the energies, forces and stresses, and our own optimiser moves the atoms and the cell, with the stress corrected for the finite cutoff."}, "values": {"volume_Å3_per_atom": 13.11, "density_g_per_cm3": 2.67, "formation_energy_eV_per_atom": -2.547, "band_gap_eV": 5.17, "least_direct_gap_eV": 5.17, "magnetic_order": "none"}, "structure": {"cell": {"a": 10.157, "c": 8.803}, "sites": [["K", "9b", 0.1532, 0.8468, 0], ["B", "9b", 0.1505, 0.8495, 0.5565], ["B", "9b", 0.2462, 0.7538, 0.338], ["O", "3a", 0, 0, 0.6627], ["O", "9b", 0.2232, 0.7768, 0.4972], ["O", "18c", 0.0996, 0.4322, 0.2591], ["Br", "3a", 0, 0, 0.2204]], "relaxed_in": "optB88-vdW", "starting_structure": "a measured one from the Crystallography Open Database", "before_relaxation": {"space_group": "R3m", "cell": {"a": 10.125, "c": 8.869}, "sites": [["K", "9b", 0.1531, 0.8469, 0], ["B", "9b", 0.1499, 0.8501, 0.5553], ["B", "9b", 0.2463, 0.7537, 0.3378], ["O", "3a", 0, 0, 0.6652], ["O", "9b", 0.2218, 0.7782, 0.4939], ["O", "18c", 0.1006, 0.4331, 0.2584], ["Br", "3a", 0, 0, 0.2214]]}}, "measured": ["Measured at an unlisted temperature: a = 10.125 Å and c = 8.869 Å (Xia et al., Journal of Applied Crystallography, 2016; COD 2300613). The relaxed volume is 0.1% smaller. In the measured cell, the relaxed fractional coordinates put every atom within 0.04 Å of its measured place."], "notes_on_the_results": {"notes": ["Relaxed K₃B₆O₁₀Br: space group R3m, 20 atoms in the primitive cell, 13.11 Å³ per atom, 2.67 g/cm³", "Neighbours: K has 6 O (2 at 2.79, 2 at 2.80 and 2 at 2.83 Å) and 2 Br at 3.32 Å. B1 has 3 O (2 at 1.37 and 1 at 1.38 Å). B2 has 4 O (1 at 1.46, 2 at 1.47 and 1 at 1.53 Å). O1 has 3 B at 1.53 Å. O2 and O3 have 2 B at 1.37 to 1.47 Å (124 to 128° apart) and 2 K at 2.79 to 2.83 Å. Br has 6 K at 3.32 Å. The shortest K–B distance is 3.14 Å.", "Formation energy: −2.547 eV per atom, from bcc K (space group Im-3m), α-rhombohedral B (space group R-3m), O₂ molecules and solid Br₂ (space group Cmce).", "Magnetism: no moments survive from a start with parallel spins.", "Band gap (optB88-vdW): 5.17 eV, direct, at Γ."]}, "run_times": {"this_calculation": ["VASP, optB88-vdW single point, 2 runs (20 atoms): 44 s (3×3×3 k-mesh, spin-polarised, light settings) and 57 s (100 k-points) on 32 vCPUs (AMD EPYC).", "The learned potential PET-OMat, finite-difference Hessian to precondition DFT's relaxation (20 atoms): 15 s on 4 vCPUs (AMD EPYC).", "VASP, optB88-vdW relaxation (20 atoms, 3×3×3 k-mesh, 4 steps): 1.8 min on 32 vCPUs (AMD EPYC).", "VASP, optB88-vdW single point with band energies (20 atoms, 54 k-points, bands at 47 k-points): 76 s on 32 vCPUs (AMD EPYC).", "Together these used 2.6 vCPU-hours."]}}